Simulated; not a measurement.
{"formula": "K7CaY2B15O30", "space_group": "R32", "property": "elastic stiffness", "method": {"name": "r²SCAN, from the stresses under strains of about 1% with the atoms relaxed, at 0 K", "program": "dft", "known_error": "In our tests of r²SCAN on semiconductors and insulators without moments, the bulk modulus was typically 6% from the measured one (167 crystals), and the shear modulus 4%, mostly too high (57)."}, "notes": ["The constants are the independent ones, in Voigt's notation, with x along a and y in the plane of a and b.", "The first three moduli are a polycrystal's, as Hill's means of Reuss's and Voigt's bounds, and they give the sound speeds and the Debye temperature. The hydrostatic bulk modulus is a single crystal's, in the limit of zero pressure. The minimum conductivity is Cahill's estimate of what vibrations alone would carry in the same solid fully disordered, at high temperature, and isn't the crystal's.", "An elastically stable crystal can still have unstable vibrations.", "The remaining notes are on the crystal's structure and ground state.", "The gap in r²SCAN is typically 20 to 30% too narrow, by our tests."], "caution": "Some of these results are doubtful; see the notes after them.", "structure": {"cell": {"a": 13.296, "c": 14.939}, "sites": [["K", "3a", 0, 0, 0], ["K", "9d", 0.4924, 0, 0], ["K", "9e", 0.4657, 0, 0.5], ["Ca", "3b", 0, 0, 0.5], ["Y", "6c", 0, 0, 0.2785], ["B", "9d", 0.7505, 0, 0], ["B", "18f", 0.0804, 0.5578, 0.2748], ["B", "18f", 0.0963, 0.8687, 0.1382], ["O", "18f", 0.0041, 0.8178, 0.0797], ["O", "18f", 0.0096, 0.4899, 0.204], ["O", "18f", 0.0321, 0.5951, 0.3394], ["O", "18f", 0.0589, 0.1425, 0.6129], ["O", "18f", 0.0578, 0.1628, 0.2027]], "relaxed_in": "r²SCAN", "starting_structure": "a measured one from the Crystallography Open Database"}, "values": {"bulk_modulus_GPa": 42.3, "shear_modulus_GPa": 19.4, "young_modulus_GPa": 50.4, "poisson_ratio": 0.3, "elastically_stable": true, "elastic_constants_GPa": {"C11": 64.7, "C12": 22.5, "C13": 33.8, "C33": 76.2, "C44": 34.3, "C14": 19.5}, "density_g_per_cm3": 2.47, "hydrostatic_bulk_modulus_GPa": 41.8, "bulk_modulus_bounds_GPa": [41.8, 42.9], "shear_modulus_bounds_GPa": [13.1, 25.6], "universal_anisotropy_index": 4.8, "bulk_over_shear_modulus": 2.18, "young_moduli_along_x_y_z_GPa": [29.7, 29.7, 50.0], "linear_compressibilities_along_x_y_z_per_TPa": [9.73, 9.73, 4.5], "longitudinal_sound_speed_km_per_s": 5.25, "transverse_sound_speed_km_per_s": 2.8, "mean_sound_speed_km_per_s": 3.13, "debye_temperature_K": 388, "minimum_lattice_thermal_conductivity_W_per_m_K": 1.0}, "ground_state": {"method": "r²SCAN", "program": "dft", "energy_above_hull_meV_per_atom": 2, "magnetic_order": "none"}, "notes_on_the_results": {"notes": ["The crystal is so anisotropic that its polycrystal's shear modulus, and what follows from that, is only a rough guide."]}, "run_times": {"this_property": ["r²SCAN relaxation in a fixed cell for the elastic constants, 5 runs (55 atoms, 32 k-points): from 17 s (1 step) to 1.7 min (6 steps) on 16 vCPUs (AMD EPYC), summing to 5.9 min."]}}